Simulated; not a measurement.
{"formula": "Fr3NpF7", "space_group": "Cm", "property": "band gap", "method": {"name": "HSE06, without phonons or spin–orbit coupling", "program": "dft", "known_error": "We have no test on such magnets, and in our tests on four magnetic dioxides of actinides HSE06 missed the measured gap by 0.3 eV on average."}, "notes": ["Whether the gap is direct is judged in the zone of the magnetic cell, which is twice as large as the crystal's primitive cell and folds its bands.", "Spin–orbit coupling, which is left out, splits a partly filled f shell, and may change this gap markedly.", "The remaining notes are on the crystal's structure and ground state.", "Nearly all the compounds of Fr from which the hull is built are copies of like elements' compounds, so a missing competing phase is likelier than usual.", "A partly filled 5f shell has several states in r²SCAN, and a calculation can end in one that is up to 0.1 eV per atom above the lowest, with another gap and another ranking of the magnetic orders.", "The ground state's moments on neptunium are the spins alone, without the orbital moments that spin–orbit coupling brings. The real moments on neptunium, and their order, may be quite different, or they may vanish.", "r²SCAN puts the filled 5f levels of neptunium too high and the empty ones too low, so the real gap may be much wider than r²SCAN's, as it was by 1.5 to 2 eV in our tests of three dioxides.", "r²SCAN can choose the wrong magnetic order, or give one to a crystal that really has none."], "values": {"band_gap_eV": 4.26, "gap_type": "direct", "least_direct_gap_eV": 4.26, "band_gap_with_spin_orbit_eV": null}, "structure": {"cell": {"a": 9.614, "b": 9.13, "c": 7.786, "beta": 124.07}, "sites": [["Fr", "2a", 0, 0, 0], ["Fr", "4b", 0.0017, 0.2596, 0.4972], ["Np", "2a", 0.5429, 0, 0.0278], ["F", "2a", 0.3792, 0, 0.1447], ["F", "2a", 0.6317, 0, 0.8171], ["F", "2a", 0.8333, 0, 0.2298], ["F", "4b", 0.1294, 0.2972, 0.2233], ["F", "4b", 0.3762, 0.1669, 0.7977]], "relaxed_in": "r²SCAN", "starting_structure": "a guess, made by putting other elements into another crystal's structure, with its cell estimated from like compounds, by learned potentials and a fit to DFT's volumes"}, "ground_state": {"method": "r²SCAN", "program": "dft", "energy_above_hull_meV_per_atom": 0, "band_gap_eV": 1.97, "band_gap_with_spin_orbit_eV": 1.81, "magnetic_order": "antiferromagnetic"}, "notes_on_the_results": {"notes": ["HSE06 with spin–orbit coupling isn't set up here for magnets. The change that the coupling makes in r²SCAN would leave a gap of 4.11 eV, but what it does to this partly filled shell there needn't hold in HSE06."]}, "run_times": {"this_property": ["HSE06 single point with band energies, 2 runs (22 atoms, 12 k-points, bands at 3 k-points, spin-polarised): 9.8 to 14 min each on 32 vCPUs.", "PBEsol+U single point, 2 runs (22 atoms, 6 k-points, spin-polarised): 22 s to 6.5 min each on 4 vCPUs (Intel Xeon).", "PBEsol+U search for the lowest filling of the orbitals (22 atoms, 6 k-points, spin-polarised, light settings): 5.4 min on 4 vCPUs (Intel Xeon).", "Together these used 13 vCPU-hours."]}}